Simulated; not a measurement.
{"formula": "Fe2ZrIn", "space_group": "Pmma", "property": "relaxed structure and formation energy", "method": {"name": "r²SCAN", "program": "dft", "known_error": "On magnetic metals in our tests, it missed measured formation enthalpies by 0.08 eV per atom and volumes by 2% on average. Its competing phases and elements may have used any of our builds. Put on one zero, their energies agreed within 0.13 meV per atom in nine of ten, but about one magnetic run in fifty ended in another state."}, "notes": ["A learned potential took the relaxation's first steps, and DFT finished it. No distortion of lower symmetry was looked for, except any that an order of spins or orbitals brings, so the crystal may be unstable against one.", "The hull is built from a list of measured and predicted phases of these elements, in the same method. Most of those were relaxed by a learned potential and then loosely by DFT, which in a few left the potential's cell as it was.", "In our tests the cohesive energies of 22 transition metals missed by 0.4 eV per atom on average, and a compound carries its elements' errors in proportion.", "The states at the Fermi level are averaged over about 0.1 eV.", "A label such as Fe1 counts that element's sites, in the structure's order.", "Our list of phases has no other structure of this formula, so none was compared.", "r²SCAN puts the magnetic metals Cr, Fe and Co too low in energy beside many of their compounds, so one that has been made can seem unstable, most of all where that element is among its competing phases. In our tests, the formation energies of CoSb, Co₂P, Zr₂Co, HfCo₂, FeGe, FeSi and Cr₃Si lay about 0.1 to 0.2 eV per atom above measured ones, but those of Pt's alloys with Cr or Fe (CrPt₃, FePt, FePt₃ and Fe₃Pt) lay about as far below.", "r²SCAN can give a metal moments that are too large, or that the real one lacks, and can choose the wrong order."], "values": {"formation_energy_eV_per_atom": -0.158, "energy_above_hull_meV_per_atom": 75, "cohesive_energy_eV_per_atom": 4.51, "band_gap_eV": 0.0, "states_at_fermi_level_per_eV_per_atom": 0.54, "unenhanced_sommerfeld_coefficient_mJ_per_K2_per_mol_of_atoms": 1.27, "density_g_per_cm3": 7.74, "volume_Å3_per_atom": 17.04, "magnetic_order": "antiferromagnetic", "kind_of_order_is_decided_in_this_method": true, "net_moment_μB_per_formula_unit": 0.0, "dimensions_of_bonding": 3, "is_polar": false, "nearest_neighbours_Å": {"Fe–Fe": 2.43, "Fe–Zr": 2.62, "Fe–In": 2.72}, "neighbours": {"Fe1": "6 Fe (4 at 2.43 and 2 at 2.47 Å), 2 In at 2.81 Å and 4 Zr at 3.04 Å [distorted icosahedron]", "Fe2": "6 Fe (4 at 2.43 and 2 at 2.81 Å), 3 Zr (1 at 2.62 and 2 at 2.78 Å) and 2 In at 2.72 Å", "Zr": "7 Fe (1 at 2.62, 2 at 2.78 and 4 at 3.04 Å) and 6 In (2 at 3.18 and 4 at 3.22 Å)", "In": "4 Fe (2 at 2.72 and 2 at 2.81 Å), 2 In at 3.12 Å and 6 Zr (2 at 3.18 and 4 at 3.22 Å)"}, "shortest_distances_of_other_pairs_Å": {"Zr–Zr": 3.94}, "lowest_mixture_of_other_formulas": [{"formula": "ZrFe5", "space_group": "F-43m", "share_of_atoms": 0.6, "formation_energy_eV_per_atom": -0.113, "structure_is_by_analogy": true}, {"formula": "Zr2In3", "space_group": "P4/m", "share_of_atoms": 0.25, "formation_energy_eV_per_atom": -0.42, "structure_is_from": "Alexandria"}, {"formula": "ZrIn2", "space_group": "I4_1/amd", "share_of_atoms": 0.15, "formation_energy_eV_per_atom": -0.4, "structure_is_from": "the Materials Project"}], "energy_above_that_mixture_meV_per_atom": 75}, "structure": {"cell": {"a": 4.937, "b": 3.962, "c": 6.968}, "sites": [["Fe", "2a", 0, 0, 0], ["Fe", "2f", 0.25, 0.5, 0.0956], ["Zr", "2f", 0.25, 0.5, 0.72], ["In", "2e", 0.25, 0, 0.363]], "relaxed_in": "r²SCAN", "before_relaxation": {"source": "a calculated one from the Alexandria database", "space_group": "Pmma", "cell": {"a": 4.933, "b": 3.941, "c": 6.989}, "sites": [["Fe", "2a", 0, 0, 0], ["Fe", "2f", 0.25, 0.5, 0.0918], ["Zr", "2f", 0.25, 0.5, 0.7277], ["In", "2e", 0.25, 0, 0.3624]]}}, "notes_on_the_results": {"notes": ["The formation energy is relative to ferromagnetic bcc Fe, ω-Zr (lower in r²SCAN than its usual form) and tetragonal In."]}, "run_times": {"relaxation_and_ground_state": ["The learned potential PET-OMat, first guess at the structure, which DFT may not use (8 atoms): 10 s on 4 vCPUs (AMD EPYC).", "r²SCAN single point, 4 runs (8 atoms, spin-polarised): from 25 s (72 k-points) to 49 s (336 k-points, light settings) on 4 vCPUs (AMD EPYC), summing to 2.7 min.", "r²SCAN relaxation, 3 runs (spin-polarised): from 17 s (8 atoms, 280 k-points, 7 steps) to 27 s (8 atoms, 280 k-points, 8 steps) on 16 vCPUs (AMD EPYC), summing to 63 s.", "r²SCAN single point, 9 runs (8 atoms, light settings): from 12 s (336 k-points) to 33 s (336 k-points, spin-polarised) on 4 vCPUs (AMD EPYC), summing to 3.3 min.", "r²SCAN single point, 22 runs (spin-polarised): from 8 s (8 atoms, 630 k-points) to 44 s (16 atoms, 189 k-points, light settings) on 16 vCPUs, summing to 7.3 min.", "r²SCAN single point with band energies (16 atoms, 330 k-points, bands at 174 k-points, spin-polarised): 35 s on 16 vCPUs (AMD EPYC).", "Together these used 2.8 vCPU-hours."]}}